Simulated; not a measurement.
{"formula": "V6CoIr5", "space_group": "C2/m", "property": "relaxed structure and formation energy", "method": {"name": "r²SCAN", "program": "dft", "known_error": "On magnetic metals in our tests, it missed measured formation enthalpies by 0.08 eV per atom and volumes by 2% on average. Its competing phases and elements may have used any of our builds. Put on one zero, their energies agreed within 0.13 meV per atom in nine of ten, but about one magnetic run in fifty ended in another state."}, "notes": ["A learned potential took the relaxation's first steps, and DFT finished it. No distortion of lower symmetry was looked for, except any that an order of spins or orbitals brings, so the crystal may be unstable against one.", "The values with spin–orbit coupling rest on a further run, with no atom moved and the spins started along c. All the others leave it out.", "The hull is built from a list of measured and predicted phases of these elements, in the same method. Most of those were relaxed by a learned potential and then loosely by DFT, which in a few left the potential's cell as it was.", "In our tests the cohesive energies of 22 transition metals missed by 0.4 eV per atom on average, and a compound carries its elements' errors in proportion.", "The states at the Fermi level are averaged over about 0.1 eV.", "A label such as V1 counts that element's sites, in the structure's order.", "The formation energy is relative to bcc V, ferromagnetic fcc Co (lower in r²SCAN than its usual form) and fcc Ir.", "Our list of phases has no other structure of this formula, so none was compared.", "r²SCAN puts the magnetic metals Cr, Fe and Co too low in energy beside many of their compounds, so one that has been made can seem unstable, most of all where that element is among its competing phases. In our tests, the formation energies of CoSb, Co₂P, Zr₂Co, HfCo₂, FeGe, FeSi and Cr₃Si lay about 0.1 to 0.2 eV per atom above measured ones, but those of Pt's alloys with Cr or Fe (CrPt₃, FePt, FePt₃ and Fe₃Pt) lay about as far below.", "r²SCAN can give a metal moments that are too large, or that the real one lacks, and can choose the wrong order."], "values": {"formation_energy_eV_per_atom": -0.499, "energy_above_hull_meV_per_atom": 49, "cohesive_energy_eV_per_atom": 6.2, "band_gap_eV": 0.0, "states_at_fermi_level_per_eV_per_atom": 0.52, "unenhanced_sommerfeld_coefficient_mJ_per_K2_per_mol_of_atoms": 1.22, "density_g_per_cm3": 13.63, "volume_Å3_per_atom": 13.46, "magnetic_order": "ferrimagnetic", "kind_of_order_is_decided_in_this_method": true, "net_moment_μB_per_formula_unit": 2.02, "formation_energy_with_spin_orbit_eV_per_atom": -0.498, "band_gap_with_spin_orbit_eV": 0.0, "states_at_fermi_level_with_spin_orbit_per_eV_per_atom": 0.52, "dimensions_of_bonding": 3, "is_polar": false, "nearest_neighbours_Å": {"V–Co": 2.42, "V–Ir": 2.49, "V–V": 2.58}, "neighbours": {"V1": "1 Co at 2.42 Å, 7 Ir at 2.49 to 2.68 Å and 4 V (2 at 2.83 and 2 at 3.07 Å)", "V2": "4 V (2 at 2.58 and 2 at 2.66 Å), 7 Ir at 2.65 to 2.80 Å and 1 Co at 2.72 Å [cuboctahedron]", "V3": "6 Ir at 2.49 to 2.74 Å, 2 Co at 2.63 Å and 4 V (2 at 2.66 and 2 at 2.83 Å) [cuboctahedron]", "Co": "8 V (2 at 2.42, 4 at 2.63 and 2 at 2.72 Å) and 4 Ir at 2.76 Å [cuboctahedron]", "Ir1": "8 V (2 at 2.50 and 6 at 2.71 Å) and 4 Ir at 2.77 Å [cuboctahedron]", "Ir2": "8 V at 2.56 to 2.80 Å and 5 Ir (2 at 2.77, 2 at 2.79 and 1 at 3.10 Å)", "Ir3": "8 V at 2.49 to 2.80 Å, 2 Co at 2.76 Å and 3 Ir (2 at 2.79 and 1 at 3.10 Å)"}, "shortest_distances_of_other_pairs_Å": {"Co–Co": 3.97}, "lowest_mixture_of_other_formulas": [{"formula": "VIr", "space_group": "Cmmm", "share_of_atoms": 0.75, "formation_energy_eV_per_atom": -0.605, "structure_is_from": "the Materials Project"}, {"formula": "V3Ir", "space_group": "Pm-3n", "share_of_atoms": 0.167, "formation_energy_eV_per_atom": -0.563, "structure_is_from": "the Materials Project"}, {"formula": "Co", "share_of_atoms": 0.083}], "energy_above_that_mixture_meV_per_atom": 49}, "structure": {"cell": {"a": 13.512, "b": 3.973, "c": 7.03, "beta": 121.16}, "sites": [["V", "4i", 0.1487, 0, 0.9057], ["V", "4i", 0.1789, 0, 0.4282], ["V", "4i", 0.4738, 0, 0.7316], ["Co", "2a", 0, 0, 0], ["Ir", "2c", 0, 0, 0.5], ["Ir", "4i", 0.3339, 0, 0.3048], ["Ir", "4i", 0.3353, 0, 0.8652]], "relaxed_in": "r²SCAN", "before_relaxation": {"source": "a calculated one from the Alexandria database", "space_group": "Immm", "cell": {"a": 3.851, "b": 7.293, "c": 11.628}, "sites": [["V", "4g", 0, 0.2441, 0], ["V", "8l", 0, 0.2532, 0.3363], ["Co", "2b", 0, 0.5, 0.5], ["Ir", "2c", 0.5, 0.5, 0], ["Ir", "4i", 0, 0, 0.1613], ["Ir", "4j", 0.5, 0, 0.3315]]}}, "notes_on_the_results": {"notes": ["The crystal's relaxation began in space group Immm with 12 atoms in the primitive cell, and didn't keep that symmetry."]}, "run_times": {"relaxation_and_ground_state": ["The learned potential PET-OMat, first guess at the structure, which DFT may not use (12 atoms): 8 s on 4 vCPUs (AMD EPYC).", "r²SCAN single point (12 atoms, 72 k-points, spin-polarised): 4.4 min on 4 vCPUs (Intel Xeon).", "r²SCAN relaxation, 6 runs (spin-polarised): from 20 s (12 atoms, 288 k-points, 5 steps) to 96 s (24 atoms, 320 k-points, 4 steps) on 16 vCPUs (AMD EPYC), summing to 5.6 min.", "r²SCAN single point, 13 runs (12 atoms, 189 k-points, light settings): from 13 s to 2.1 min (spin-polarised) on 4 vCPUs, summing to 15 min.", "r²SCAN single point, 25 runs (spin-polarised): from 8 s (12 atoms, 288 k-points, light settings) to 1.7 min (12 atoms, 189 k-points, light settings) on 16 vCPUs (AMD EPYC), summing to 13 min.", "r²SCAN single point with band energies (12 atoms, 640 k-points, bands at 372 k-points, spin-polarised): 53 s on 16 vCPUs (AMD EPYC).", "r²SCAN single point with density of states (12 atoms, 135 k-points, 1,080-point k-mesh for the density of states, spin-polarised): 28 s on 16 vCPUs (AMD EPYC).", "r²SCAN+SOC single point with density of states (12 atoms, 135 k-points, 1,080-point k-mesh for the density of states): 73 s on 16 vCPUs (AMD EPYC).", "Together these used 6.8 vCPU-hours."]}}